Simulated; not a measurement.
{"formula": "Zn2GeO4", "space_group": "R-3", "property": "relaxed structure and ground state", "method": {"name": "rVV10", "program": "VASP 6.6.1", "in_general": "The crystal is relaxed with density functional theory in VASP, a plane-wave PAW code, using rVV10, a nonlocal van der Waals functional, with spin. DFT starts from a learned potential's guess (PET-MAD or PET-OMat) where that lies near the starting structure, and from the starting structure too where the guess goes far. A few collinear magnetic orders are tried wherever a moment survives, and the relaxation keeps the starting symmetry unless such an order lowers it. All this is at 0 K, for perfectly ordered crystals, without zero-point energy, spin–orbit coupling or a Hubbard U. VASP gives the energies, forces and stresses, and our own optimiser moves the atoms and the cell, with the stress corrected for the finite cutoff."}, "structure": {"cell": {"a": 14.466, "c": 9.68}, "sites": [["Zn", "18f", 0.0225, 0.2122, 0.0842], ["Zn", "18f", 0.0256, 0.2158, 0.4172], ["Ge", "18f", 0.0206, 0.2148, 0.7499], ["O", "18f", 0.0026, 0.3284, 0.7483], ["O", "18f", 0.0853, 0.2093, 0.9044], ["O", "18f", 0.0889, 0.2111, 0.597], ["O", "18f", 0.1017, 0.2143, 0.25]], "relaxed_in": "rVV10", "starting_structure": "a measured one from the Crystallography Open Database", "before_relaxation": {"space_group": "R-3", "cell": {"a": 14.27, "c": 9.581}, "sites": [["Zn", "18f", 0.021, 0.215, 0.083], ["Zn", "18f", 0.021, 0.215, 0.417], ["Ge", "18f", 0.021, 0.215, 0.75], ["O", "18f", 0.001, 0.329, 0.75], ["O", "18f", 0.091, 0.221, 0.904], ["O", "18f", 0.091, 0.222, 0.597], ["O", "18f", 0.109, 0.223, 0.25]]}}, "values": {"volume_Å3_per_atom": 13.92, "density_g_per_cm3": 4.56, "formation_energy_eV_per_atom": -1.653, "band_gap_eV": 1.68, "least_direct_gap_eV": 1.68, "magnetic_order": "none"}, "measured": ["Measured at an unlisted temperature: a = 14.270 Å and c = 9.581 Å (Soviet Physics Crystallography 15, 387, 1970; COD 9014631). The relaxed volume is 3.8% larger. In the measured cell, the relaxed fractional coordinates put every atom within 0.15 Å of its measured place."], "notes_on_the_results": {"notes": ["Relaxed Zn₂GeO₄: space group R-3, 42 atoms in the primitive cell, 13.92 Å³ per atom, 4.56 g/cm³", "Neighbours: Zn1 and Zn2 have 4 O at 1.96 to 2.01 Å [ZnO₄ tetrahedron, angles 102 to 117°]. Ge has 4 O (2 at 1.79 and 2 at 1.80 Å) [GeO₄ tetrahedron, angles 105 to 112°]. O1, O2, O3 and O4 have 1 Ge at 1.79 to 1.80 Å and 2 Zn at 1.96 to 2.01 Å. The shortest Zn–Ge distance is 3.22 Å and Zn–Zn 3.22 Å.", "DFT ends in this structure both from the starting structure and from a learned potential's guess.", "Formation energy: −1.653 eV per atom, from hcp Zn (space group P6_3/mmc), Ge (space group Fd-3m) and O₂ molecules.", "Magnetism: no moments survive from a start with parallel spins.", "Band gap (rVV10): 1.68 eV, direct, at Γ."]}, "run_times": {"this_calculation": ["The learned potential PET-MAD, first guess at the structure, which DFT may not use (42 atoms): 16 s on 4 vCPUs (AMD EPYC).", "VASP, rVV10 single point, 3 runs (42 atoms): from 3.8 min (2×2×2 k-mesh, spin-polarised, light settings) to 9.9 min (32 k-points) on 32 vCPUs, summing to 18 min.", "The learned potential PET-OMat, finite-difference Hessian to precondition DFT's relaxation, 2 runs (42 atoms): 15 to 18 s each on 4 vCPUs (Intel Xeon).", "VASP, rVV10 relaxation, 2 runs (42 atoms, 2×2×2 k-mesh): 9.8 min (3 steps) and 16 min (7 steps) on 32 vCPUs (AMD EPYC).", "VASP, rVV10 single point with band energies (42 atoms, 3×3×3 k-mesh, bands at 50 k-points): 16 min on 32 vCPUs (AMD EPYC).", "Together these used 32 vCPU-hours."]}}